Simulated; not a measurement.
{"formula": "Pd5Zn4In", "space_group": "P4/mmm", "property": "electric field gradients and quadrupole couplings", "method": {"name": "r²SCAN", "program": "our DFT code", "known_error": "In our tests on 74 crystals, 83 quadrupole couplings of various elements lay typically 10% from the measured ones, and within 25% four times in five, though small ones can be far off."}, "notes": ["The gradients are for atoms at rest. Vzz is the tensor's principal value of largest size. A coupling is the size of eQVzz/h, for the isotope's tabulated quadrupole moment Q (Stone, IAEA, INDC(NDS)-0833, 2021). A site's number counts its element's sites in the structure's order.", "Spin–orbit coupling is left out, which can move the gradients at and beside In. In our tests it moved some heavy elements' by next to nothing, and Bi's in Bi₂Se₃ by over half."], "caution": "Some of these results are doubtful; see the notes after them.", "structure": {"cell": {"a": 3.049, "c": 15.723}, "sites": [["Pd", "1a", 0, 0, 0], ["Pd", "2g", 0, 0, 0.1898], ["Pd", "2g", 0, 0, 0.3822], ["Zn", "2h", 0.5, 0.5, 0.0953], ["Zn", "2h", 0.5, 0.5, 0.2864], ["In", "1d", 0.5, 0.5, 0.5]], "relaxed_in": "r²SCAN", "starting_structure": "a calculated one from the Alexandria database"}, "values": {"sites": {"Pd1": {"Vzz_1e21_V_per_m2": -0.63, "asymmetry": 0.0, "isotope": "105Pd", "quadrupole_coupling_size_MHz": 10.1, "highest_NQR_line_MHz": 3.02}, "Pd2": {"Vzz_1e21_V_per_m2": -0.67, "asymmetry": 0.0, "isotope": "105Pd", "quadrupole_coupling_size_MHz": 10.7, "highest_NQR_line_MHz": 3.22}, "Pd3": {"Vzz_1e21_V_per_m2": 1.33, "asymmetry": 0.0, "isotope": "105Pd", "quadrupole_coupling_size_MHz": 21.3, "highest_NQR_line_MHz": 6.38}, "Zn1": {"Vzz_1e21_V_per_m2": 0.35, "asymmetry": 0.0, "isotope": "67Zn", "quadrupole_coupling_size_MHz": 1.02, "highest_NQR_line_MHz": 0.307}, "Zn2": {"Vzz_1e21_V_per_m2": 0.16, "asymmetry": 0.0, "isotope": "67Zn", "quadrupole_coupling_size_MHz": 0.481, "highest_NQR_line_MHz": 0.144}, "In": {"Vzz_1e21_V_per_m2": -5.16, "asymmetry": 0.0, "Vzz_axis": "along c", "isotope": "115In", "quadrupole_coupling_size_MHz": 96.3, "highest_NQR_line_MHz": 16.1}}}, "ground_state": {"method": "r²SCAN", "program": "our DFT code", "energy_above_hull_meV_per_atom": 15, "magnetic_order": "none"}, "notes_on_the_results": {"notes": ["By Löwdin's projections, In's p orbital along the axis of Vzz holds 0.92 electrons, and the two across it 0.72 each on average. These counts move charge from anions to cations, so they compare only between sites with like neighbours, and to about 0.03 electron. In our tests such counts followed large changes of a gradient, but not always those of about 10%.", "The gradient at Pd1, Pd2 and Pd3 is what is left of large parts that cancel. In our repeats of gradients over 0.3 × 10²¹ V/m² that passed our other checks, our DFT code's and VASP's sizes differed by over a quarter at 3 of 36 sites of Pd and 12 of 55 of Pt.", "At Pd1, Pd2, Pd3, Zn1 and Zn2, a coarser mesh of k-points may change the gradient by up to a quarter, or by 0.04 × 10²¹ V/m² where it is small."]}, "run_times": {"this_property": ["Our DFT code, r²SCAN single point with electric field gradients, 2 runs (10 atoms): 15 s (1,350 k-points) and 25 s (2,700 k-points) on 16 vCPUs (AMD EPYC).", "Our DFT code, r²SCAN single point (10 atoms, 576 k-points): 33 s on 4 vCPUs (AMD EPYC).", "Together these used 13 vCPU-minutes."]}}